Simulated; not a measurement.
{"formula": "La2YSe3", "space_group": "P-3m1", "property": "plasma frequency and Fermi velocity", "method": {"name": "r²SCAN+rVV10", "program": "The DFT code and BoltzTraP2 26.3.1", "known_error": "In our tests on 28 metals, its plasma frequencies missed the measured ones by 13% in the median and were mostly too high, most of all in the magnets Fe and FeSn, at 1.7 and 2.6 times the measured."}, "notes": ["BoltzTraP2 interpolated the bands from 2719 irreducible k-points. The sums over the Fermi surface are at 300 K, without spin–orbit coupling. The plasma frequency is Drude's, unscreened. All electrons are taken to have one mean free path λ, which isn't calculated. Correlations that make electrons heavier are left out."], "values": {"plasma_frequency_eV": 5.16, "rms_fermi_velocity_1e5_m_per_s": 6.9, "resistivity_times_mean_free_path_1e-16_ohm_m2": 13.7, "lowest_plasma_frequency_eV": 5.02, "highest_plasma_frequency_eV": 5.44, "resistivity_times_mean_free_path_along_best_axis_1e-16_ohm_m2": 12.5, "resistivity_times_mean_free_path_along_worst_axis_1e-16_ohm_m2": 14.3}, "structure": {"cell": {"a": 4.202, "c": 10.414}, "sites": [["La", "2d", "1/3", "2/3", 0.3286], ["Y", "1a", 0, 0, 0], ["Se", "1b", 0, 0, 0.5], ["Se", "2d", "1/3", "2/3", 0.8493]], "relaxed_in": "r²SCAN+rVV10", "starting_structure": "a calculated one from the Open Quantum Materials Database"}, "ground_state": {"method": "r²SCAN+rVV10", "program": "dft", "energy_above_hull_meV_per_atom": 2, "magnetic_order": "none"}, "notes_on_the_results": {"notes": ["The plasma frequency is 5.02 eV in the ab plane and 5.44 along c, with a root mean square of 5.16. On their own k-mesh, these sums have 0.57 states per eV and atom at the Fermi level.", "The resistivity times λ is 14.3 × 10⁻¹⁶ Ω m² in the ab plane and 12.5 along c, with a harmonic mean of 13.7."]}, "run_times": {"this_property": ["r²SCAN+rVV10 single point with band energies (6 atoms, 400 k-points, bands at 68 k-points): 16 s on 4 vCPUs (AMD EPYC).", "r²SCAN+rVV10 single point with band energies, 9 runs (6 atoms, 400 k-points): from 9 s (bands at 168 k-points) to 21 s (bands at 1,360 k-points) on 16 vCPUs (AMD EPYC), summing to 2.0 min.", "BoltzTraP2, band interpolation and Boltzmann transport, 5 runs (6 atoms, 5 bands): from 5 s (68 irreducible k-points) to 50 s (2,719 irreducible k-points) on 4 vCPUs (AMD EPYC), summing to 79 s.", "Together these used 39 vCPU-minutes."]}}